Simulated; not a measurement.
{"formula": "BaV2(P2O7)2", "space_group": "C2/c", "property": "magnetic ordering temperature, exchange couplings and magnons", "method": {"name": "r²SCAN+U (U = 1 eV on V) fit to collinear orders' energies, with a classical Monte Carlo", "program": "The DFT code and UppASD 6.0.2", "known_error": "On oxides and fluorides with a U it was mostly too low, and came within a quarter of the measured ordering temperature for 7 of 9 in our first test but only 1 of 11 in a second, where it gave 0.1 to 2 times the measured one, and it was far too high for a ferromagnetic iodide."}, "notes": ["These values belong to the calculated collinear order, which may well not be the real one, and another order would have others.", "The couplings are from the energies of collinear orders, with the relaxed crystal held. 13 runs were made, in cells of up to 84 atoms. The k-meshes have 12 to 18 points.", "The model leaves out anisotropy, which can hold a collinear order against a small gain.", "The Curie–Weiss temperature is much rougher than an ordering temperature, and can have the wrong sign where couplings compete.", "A coupling's neighbours are the number of such pairs that an atom of its first site has, on average.", "With the same couplings, quantum spins S would have mean-field and Curie–Weiss temperatures (S + 1)/S times as large as these classical ones.", "With a U the couplings and magnons may still be too strong. Classical spins order too low, which can hide that in the temperature.", "An element's sites are numbered as they come in the structure.", "The remaining notes are on the crystal's structure and ground state.", "A real form can lie above another if it is made at high pressure or temperature. DFT can also misrank two forms, as r²SCAN puts rutile above anatase, and hcp Co above bcc.", "In our tests on oxides, the gap in r²SCAN with a U missed measured ones by 0.5 eV on average, and was about as often too wide as too narrow.", "r²SCAN+U can choose the wrong magnetic order, or give one to a crystal that really has none."], "caution": "Some of these results are doubtful; see the notes after them.", "structure": {"cell": {"a": 10.663, "b": 10.467, "c": 9.731, "beta": 102.7}, "sites": [["Ba", "4c", 0.25, 0.25, 0], ["V", "4a", 0, 0, 0], ["V", "4e", 0, 0.4512, 0.25], ["P", "8f", 0.0603, 0.3107, 0.5568], ["P", "8f", 0.2192, 0.0436, 0.2999], ["O", "8f", 0.0232, 0.1741, 0.5819], ["O", "8f", 0.0328, 0.4006, 0.8915], ["O", "8f", 0.0669, 0.3342, 0.4054], ["O", "8f", 0.1294, 0.0831, 0.164], ["O", "8f", 0.153, 0.0085, 0.4175], ["O", "8f", 0.1828, 0.4407, 0.2098], ["O", "8f", 0.1999, 0.3264, 0.6561]], "relaxed_in": "r²SCAN+U (U = 1 eV on V)", "starting_structure": "a measured one from the Crystallography Open Database"}, "values": {"curie_temperature_K": null, "mean_field_temperature_K": null, "curie_weiss_temperature_K": 1.2, "model_keeps_the_order": false, "magnon_bandwidth_meV": null, "mean_spins_with_what_they_induce_μB": {"V1": 2.0, "V2": 2.0}, "chief_couplings": [{"pair": "V1–V1", "distance_Å": 4.87, "neighbours": 2, "spins": "opposed", "J_meV": -0.87}, {"pair": "V1–V1", "distance_Å": 7.47, "neighbours": 2, "spins": "parallel", "J_meV": 0.01}, {"pair": "V2–V2", "distance_Å": 4.97, "neighbours": 2, "spins": "parallel", "J_meV": 0.58}, {"pair": "V1–V2", "distance_Å": 5.31, "neighbours": 2, "spins": "half opposed", "J_meV": 0.01}, {"pair": "V1–V2", "distance_Å": 5.38, "neighbours": 2, "spins": "half opposed", "J_meV": 0.03}, {"pair": "V1–V2", "distance_Å": 6.24, "neighbours": 2, "spins": "half opposed", "J_meV": 0.26}, {"pair": "V1–V2", "distance_Å": 6.35, "neighbours": 2, "spins": "half opposed", "J_meV": -0.01}]}, "ground_state": {"method": "r²SCAN+U", "program": "dft", "energy_above_hull_meV_per_atom": 6, "magnetic_order": "ferrimagnetic"}, "notes_on_the_results": {"notes": ["They are fitted to E = −Σ J e·e over pairs of unit vectors, so a positive J favours parallel spins. There are 7 couplings, out to 7.5 Å, which take in those of longer bonds. The fit misses the energies by 0.00 meV per spin, where those energies span 1.7 meV per spin.", "All of one atom's couplings add up to: V1 +1.77, V2 +1.16 meV. In such a sum each counts as positive where it favours this order. In the model, parallel spins lie 0.58 meV per spin above this order, with the structure held.", "Cooled in UppASD, the model ends in a spiral or canted state, 0.02 meV per spin below this order. That gain is 3.1% of the cooled state's energy. In that state the V1–V2 pairs at 6.24 Å that are opposed in this order have a mean cosine of +0.16, and the V1–V2 pairs at 6.24 Å that are parallel in this order have a mean cosine of +0.17.", "In a classical Monte Carlo (UppASD) the cooled state orders at 1.0 K, against 6.9 K in mean field. Since that state isn't the collinear order that was calculated, neither of its temperatures is given as a value. In one direction its order has next to no stiffness, since its layers or chains are hardly coupled or since couplings cancel, and a lone layer or chain of such spins never quite orders. So the Monte Carlo's figure is only an estimate: the temperature at which the order spreads across the finite sample that was simulated, or across one of its layers. Whether and where the real crystal orders would depend on its anisotropy and on quantum fluctuations, which are left out. In a ferrimagnet the Curie–Weiss temperature describes only the susceptibility far above the transition, and says little about the transition itself.", "The remaining notes are on the crystal's structure and ground state.", "The crystal lies 6 meV per atom above another structure of this formula, one from the Materials Project in space group P-1."]}, "run_times": {"this_property": ["r²SCAN+U single point, 13 runs (spin-polarised): from 19 s (42 atoms, 18 k-points) to 57 s (84 atoms, 12 k-points) on 16 vCPUs (AMD EPYC), summing to 8.5 min.", "UppASD, classical Heisenberg Monte Carlo temperature scan with the model's ground state (4 spins and 22 couplings per cell, supercells of some thousands of spins): 32 s on 16 vCPUs (AMD EPYC).", "Together these used 2.4 vCPU-hours."]}}